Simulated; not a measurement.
{"formula": "Ta2PdAl3", "space_group": "P6_3/mmc", "property": "electric field gradients and quadrupole couplings", "method": {"name": "r²SCAN", "program": "our DFT code", "known_error": "In our tests on 74 crystals, 83 quadrupole couplings of various elements lay typically 10% from the measured ones, and within 25% four times in five, though small ones can be far off."}, "notes": ["The gradients are for atoms at rest. Vzz is the tensor's principal value of largest size. A coupling is the size of eQVzz/h, for the isotope's tabulated quadrupole moment Q (Stone, IAEA, INDC(NDS)-0833, 2021).", "Spin–orbit coupling is left out, which can move the gradients at and beside Ta. In our tests it moved some heavy elements' by next to nothing, and Bi's in Bi₂Se₃ by over half.", "The gradient at Pd is what is left of large parts that cancel. In our repeats of gradients over 0.3 × 10²¹ V/m² that passed our other checks, our DFT code's and VASP's sizes differed by over a quarter at 3 of 36 sites of Pd and 12 of 55 of Pt."], "caution": "Some of these results are doubtful; see the notes after them.", "structure": {"cell": {"a": 5.175, "c": 7.96}, "sites": [["Ta", "4f", "1/3", "2/3", 0.0707], ["Pd", "2a", 0, 0, 0], ["Al", "6h", 0.8291, 0.6582, 0.25]], "relaxed_in": "r²SCAN", "starting_structure": "a calculated one from the Open Quantum Materials Database"}, "values": {"sites": {"Ta": {"Vzz_1e21_V_per_m2": -8.17, "asymmetry": 0.0, "isotope": "181Ta", "quadrupole_coupling_size_MHz": 626, "highest_NQR_line_MHz": 134}, "Pd": {"Vzz_1e21_V_per_m2": 5.95, "asymmetry": 0.0, "isotope": "105Pd", "quadrupole_coupling_size_MHz": 95.0, "highest_NQR_line_MHz": 28.5}, "Al": {"Vzz_1e21_V_per_m2": -0.87, "asymmetry": 0.54, "Vzz_axis": "along c", "isotope": "27Al", "quadrupole_coupling_size_MHz": 3.07, "highest_NQR_line_MHz": 0.878}}}, "ground_state": {"method": "r²SCAN", "program": "our DFT code", "energy_above_hull_meV_per_atom": 0, "magnetic_order": "none"}, "notes_on_the_results": {"notes": ["By Löwdin's projections, Al's p orbital along the axis of Vzz holds 0.92 electrons, and the two across it 0.77 each on average. These counts move charge from anions to cations, so they compare only between sites with like neighbours, and to about 0.03 electron. In our tests an imbalance of under 0.2 electron followed the gradient poorly.", "At Ta and Pd, a coarser mesh of k-points may change the gradient by up to a quarter, or by 0.04 × 10²¹ V/m² where it is small."]}, "run_times": {"this_property": ["Our DFT code, r²SCAN single point with electric field gradients (12 atoms, 1,152 k-points): 7 s on 16 vCPUs (AMD EPYC).", "Our DFT code, r²SCAN single point with electric field gradients (12 atoms, 700 k-points): 11 s on 4 vCPUs (AMD EPYC).", "Our DFT code, r²SCAN single point (12 atoms, 700 k-points): 16 s on 4 vCPUs (AMD EPYC).", "Together these used 3.7 vCPU-minutes."]}}